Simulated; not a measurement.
{"material": "amorphous Sb₄₄Te₅₆", "family": "selector and phase-change alloys", "design": {"base": "Te", "second": "Sb", "second_percent": 44, "third": null, "third_percent": 0, "fourth": null, "fourth_percent": 0}, "nominal_atomic_percent": {"Sb": 44.0, "Te": 56.0}, "method": "One cell of this glass, which learned potentials quenched from the melt and DFT then relaxed. One cell's values scatter about the glass's. The melts were cooled under a load, which was chosen to bring six trial glasses near their measured densities. So fast a quench leaves more disorder than a real glass has, and the composition may really crystallise or unmix. VASP then calculated the cells in r²SCAN+rVV10 at one k-point, without spin. A cell counts as relaxed if no force is over 0.15 eV/Å. A learned potential proposes how the ions follow a strain or a field, and directions in which it slides are pinned. That can leave one cell's modulus a fifth too high. The moduli are Voigt's averages, an upper bound. Neighbours are counted within 0.4 Å of the sum of their covalent radii but not across four-membered rings, and their means are over the atoms. The mean bond length averages each kind of bond's median. The formation energy is from the elements' crystals and molecules, whose runs had their own cutoff and k-meshes, with no correction. The electrons' responses are plain r²SCAN's. The spectrum is of independent electrons on a finer mesh, with the empty bands raised by HSE06's shift. Tauc's line is fitted where α is 100,000 to 400,000 per cm. The index is at 1550 nm, from that spectrum alone. The index leaves out the defects' absorption, below the Tauc gap or under 0.25 eV in r²SCAN. A nearly gapless cell's index can be a fifth from the others'.", "check_against_measurements": {"summary": "Against measurements on chalcogenide films and glasses, this method's mean error, and its root-mean-square error in a change, were: density 3% low and 4% (32 cases, and 1 with no value); Young's modulus 14% low and 20% (32 cases); index 7% high and 11% (18 cases); dielectric constant κ 4% high and 24% (8 cases, and 2 with no value); Tauc gap 22% low and 29% (27 cases). Over amorphous materials of all sorts, they were 1% high and 2% for 50 bond lengths, and 1% high and 13% for 53 coordination numbers. Between like materials the Tauc gap did no better than predicting no change. There were too few cases to judge dielectric constant κ. No formation energy or thermal conductivity was compared.", "properties": {"density": {"bar": "met", "least_change_taken_as_resolved": "10%"}, "Young's modulus": {"bar": "missed, with an error in a change of 20%, against a bar of 13% and 44% for predicting no change", "least_change_taken_as_resolved": "22%"}, "refractive index": {"bar": "missed, with an error in a change of 11%, against a bar of 3.5% and 22% for predicting no change", "least_change_taken_as_resolved": "13%"}, "mean bond length": {"bar": "missed, with an error in a change of 2.7% among films, against a bar of 2% and 22% for predicting no change", "least_change_taken_as_resolved": "4%"}, "mean coordination number": {"bar": "missed, with an error in a change of 13% (15% among films), against a bar of 10% and 69% for predicting no change", "least_change_taken_as_resolved": "17%"}}, "failed": {"Tauc gap, between like materials": "an error in a change of 29%, against a bar of 9% and 24% for predicting no change"}}, "atoms_in_the_cell": {"Sb": 44, "Te": 56}, "density_g_per_cm3": 5.986, "youngs_modulus_gpa": 23.967, "mean_coordination": 2.68, "mean_bond_length_angstrom": 2.923, "formation_energy_ev_per_atom": 0.003, "refractive_index": 5.71, "tauc_gap_ev": 0.517, "bulk_modulus_gpa": 19.432, "shear_modulus_gpa": 9.258, "hse06_gap_between_levels_at_gamma_ev": 0.737, "failures": ["It gave no response to a field. The electrons didn't reach self-consistency."], "structure_from_the_learned_potential": {"cubic_cell_side_angstrom": 14.982, "positions_angstrom": {"Sb": [[0.164, 2.733, 2.769], [8.055, 0.594, 8.873], [8.637, 13.941, 4.755], [3.505, 3.726, 0.66], [3.785, 8.434, 12.5], [3.775, 3.424, 4.461], [6.313, 13.029, 3.086], [8.317, 10.307, 7.849], [11.443, 6.029, 2.028], [13.038, 0.18, 0.429], [13.666, 5.698, 9.721], [12.591, 10.863, 7.728], [0.299, 6.589, 5.059], [0.784, 0.856, 14.371], [7.864, 11.854, 0.366], [13.136, 1.474, 10.865], [6.135, 13.559, 13.811], [12.333, 12.233, 3.515], [10.6, 7.423, 9.999], [11.118, 6.314, 6.146], [2.925, 7.927, 5.255], [2.978, 6.468, 8.941], [14.537, 8.608, 3.063], [0.185, 13.959, 5.853], [9.31, 2.942, 5.98], [3.371, 1.043, 8.317], [10.151, 4.482, 12.914], [9.12, 13.574, 10.765], [13.435, 2.733, 6.906], [1.443, 13.114, 2.65], [2.592, 4.294, 12.112], [13.413, 9.395, 14.107], [4.39, 10.383, 8.445], [9.004, 1.407, 0.77], [8.267, 0.383, 12.951], [7.539, 7.25, 1.39], [5.26, 1.233, 6.031], [4.365, 10.158, 1.784], [11.02, 9.887, 0.718], [6.588, 2.586, 12.083], [6.874, 7.589, 4.935], [7.948, 9.647, 11.853], [0.732, 12.848, 10.032], [1.407, 11.354, 13.826]], "Te": [[11.719, 8.418, 3.564], [8.181, 9.439, 3.076], [1.933, 9.247, 7.636], [10.432, 10.321, 9.945], [6.963, 3.312, 7.53], [12.956, 14.898, 4.097], [5.764, 10.143, 5.877], [9.769, 2.411, 11.049], [4.146, 1.875, 13.516], [3.136, 11.55, 11.615], [10.034, 7.369, 14.823], [11.992, 14.671, 12.845], [12.502, 7.446, 12.231], [2.402, 10.684, 3.79], [4.535, 5.819, 6.32], [6.01, 0.205, 1.254], [7.949, 1.582, 3.865], [13.538, 13.879, 8.214], [2.322, 8.94, 0.13], [0.882, 0.928, 11.5], [14.283, 10.964, 5.302], [4.623, 5.808, 13.423], [11.248, 4.491, 8.43], [6.845, 13.747, 7.069], [0.522, 4.135, 8.28], [8.816, 5.47, 3.368], [1.005, 1.779, 5.714], [0.284, 3.571, 14.84], [4.657, 7.421, 2.632], [1.607, 5.19, 2.945], [5.287, 0.315, 10.319], [1.335, 6.948, 11.367], [14.072, 12.019, 1.194], [13.316, 12.097, 11.79], [4.222, 4.02, 9.809], [6.237, 9.31, 14.139], [14.6, 10.17, 10.0], [9.972, 13.587, 1.499], [8.556, 7.458, 7.476], [5.343, 7.976, 9.786], [2.74, 1.482, 2.377], [11.595, 2.7, 0.455], [4.086, 13.773, 4.625], [9.841, 11.282, 13.356], [8.419, 6.309, 11.435], [14.105, 6.988, 0.635], [13.121, 7.916, 7.394], [6.717, 12.095, 10.933], [10.16, 11.134, 5.911], [7.782, 3.933, 14.528], [10.458, 0.641, 7.153], [2.679, 13.224, 7.761], [13.334, 4.012, 12.051], [12.777, 4.26, 4.592], [3.117, 13.052, 0.354], [5.705, 4.005, 2.504]]}}, "structure_relaxed_by_dft": {"cubic_cell_side_angstrom": 15.137, "positions_angstrom": {"Sb": [[0.085, 2.464, 3.242], [8.125, 0.798, 9.048], [8.844, 14.104, 4.549], [3.467, 3.591, 0.74], [3.901, 8.391, 12.559], [3.779, 3.364, 4.634], [6.434, 13.232, 3.041], [8.364, 10.279, 7.841], [11.284, 6.097, 1.995], [13.34, 0.445, 0.273], [13.867, 5.816, 9.78], [12.6, 10.988, 7.687], [0.156, 6.603, 5.151], [0.886, 0.938, 14.17], [8.217, 12.058, 0.585], [13.028, 1.534, 10.929], [6.337, 13.678, 14.177], [12.559, 12.289, 3.458], [10.535, 7.494, 9.975], [11.118, 6.424, 6.107], [2.756, 7.961, 5.351], [2.973, 6.301, 9.032], [14.597, 8.593, 3.047], [0.162, 14.072, 5.925], [9.351, 3.139, 5.937], [3.534, 1.028, 8.442], [10.272, 4.71, 12.987], [9.201, 13.826, 10.969], [13.132, 2.715, 7.134], [1.413, 13.21, 2.588], [2.708, 4.293, 12.233], [13.731, 9.26, 14.204], [4.345, 10.332, 8.602], [9.234, 1.598, 0.797], [8.355, 0.368, 13.216], [7.488, 7.537, 1.224], [5.404, 1.056, 6.133], [4.328, 10.196, 1.755], [11.389, 10.01, 0.639], [6.729, 2.616, 12.4], [6.727, 7.693, 4.852], [8.428, 9.818, 12.274], [0.635, 13.006, 10.092], [1.448, 11.388, 13.954]], "Te": [[11.772, 8.373, 3.614], [8.119, 9.557, 3.115], [1.878, 9.191, 7.767], [10.471, 10.385, 9.963], [7.063, 3.38, 7.584], [13.01, 14.944, 4.133], [5.689, 10.177, 6.005], [9.832, 2.607, 11.186], [4.183, 1.831, 13.717], [3.073, 11.416, 11.654], [10.085, 7.654, 14.888], [12.192, 14.81, 12.98], [12.695, 7.667, 12.149], [2.308, 10.768, 3.741], [4.406, 5.873, 6.394], [6.183, 0.334, 1.298], [8.058, 1.651, 3.89], [13.679, 14.083, 8.259], [2.34, 8.953, 0.09], [0.711, 1.006, 11.334], [14.443, 11.022, 5.339], [4.652, 5.77, 13.715], [11.409, 4.683, 8.543], [7.134, 14.063, 7.114], [0.672, 4.47, 8.24], [8.819, 5.577, 3.382], [0.834, 1.782, 5.931], [0.653, 3.646, 14.872], [4.713, 7.441, 2.644], [1.52, 4.996, 3.23], [5.519, 0.27, 10.376], [1.472, 6.996, 11.616], [14.249, 12.245, 1.104], [13.455, 12.15, 11.767], [4.461, 4.031, 9.964], [6.412, 9.611, 14.394], [14.629, 10.309, 9.899], [10.222, 13.911, 1.692], [8.633, 7.387, 7.573], [5.455, 8.075, 9.927], [2.798, 1.375, 2.555], [11.805, 2.895, 0.267], [4.283, 13.701, 4.896], [10.28, 11.657, 13.642], [8.386, 6.431, 11.543], [14.237, 6.936, 0.686], [13.045, 8.052, 7.478], [6.981, 12.112, 11.22], [10.07, 11.175, 5.834], [7.94, 4.042, 14.708], [10.77, 0.939, 7.165], [2.642, 13.464, 7.728], [13.419, 4.077, 12.088], [12.666, 3.907, 4.603], [3.136, 13.14, 0.357], [5.726, 4.117, 2.88]]}}, "run_times": ["melt and quench on a learned NEP in LAMMPS, and an anneal on PET-MAD-S 1.6, 6 runs (100 atoms): 872 to 1,255 s each on 4 vCPUs (AMD EPYC, Intel Xeon).", "r²SCAN+rVV10 relaxation in VASP, 6 runs (100 atoms): 912 to 1,664 s each on 16 vCPUs (AMD EPYC, Intel Xeon).", "r²SCAN response to a field in VASP (100 atoms): 2,265 s on 16 vCPUs (Intel Xeon).", "r²SCAN+rVV10 force constants in VASP (100 atoms): 594 s on 16 vCPUs (Intel Xeon).", "r²SCAN+rVV10 elastic constants in VASP, 6 runs (100 atoms): 892 to 1,407 s each on 16 vCPUs (AMD EPYC, Intel Xeon).", "HSE06 levels in VASP, 4 runs (100 atoms): 155 to 217 s each on 16 vCPUs (AMD EPYC, Intel Xeon).", "r²SCAN optical spectrum in VASP, 4 runs (100 atoms): 414 to 1,736 s each on 16 vCPUs (AMD EPYC, Intel Xeon).", "r²SCAN response to a field in VASP, with no result, 3 runs: 61 to 6,497 s each on 16 vCPUs (AMD EPYC, Intel Xeon)."]}